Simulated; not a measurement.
{"formula": "Ni2GeF8", "space_group": "C2/m", "property": "effective masses", "method": {"name": "r²SCAN+U without spin–orbit coupling or phonons, as the bare bands' conductivity masses, averaged over each edge's carriers at 300 K", "program": "The DFT code and BoltzTraP2 26.3.1"}, "notes": ["A carrier's mass is the harmonic mean over directions.", "The distance to the next band is the least at one k-point, among the states within 0.1 eV of the edge.", "The masses are averaged over magnetic domains.", "The moments are held in their order, which a real crystal may have lost at 300 K. Another order, even of nearly the same energy, can halve or double a heavy mass.", "Values are capped at 50 mₑ. A heavier mass is only rough, and the interpolation's noise can make it far too light.", "These masses can depend strongly on the U, and with the same U two codes differed by a quarter in one of our tests. Real carriers in such a crystal may hop as small polarons, which are left out.", "The remaining notes are on the crystal's structure and ground state.", "In our tests on five chlorides and bromides, the gap in r²SCAN with a U was up to 1.5 eV too narrow. We have tested no fluoride, whose gap may be several eV too narrow.", "r²SCAN+U can choose the wrong magnetic order, or give one to a crystal that really has none."], "caution": "Some of these results are doubtful; see the notes after them.", "structure": {"cell": {"a": 8.889, "b": 6.568, "c": 4.193, "beta": 89.7}, "sites": [["Ni", "4i", 0.3803, 0, 0.2429], ["Ge", "2a", 0, 0, 0], ["F", "4i", 0.1585, 0, 0.2634], ["F", "4i", 0.3976, 0, 0.7434], ["F", "8j", 0.0971, 0.1942, 0.7741]], "relaxed_in": "r²SCAN+U (U = 2.4 eV on Ni)", "starting_structure": "a calculated one from the Alexandria database"}, "values": {"electron_mass_mₑ": 5.8, "electron_masses_by_direction_mₑ": {"along b": 3.5, "at 9° from c": 5.5, "at 9° from the normal to the bc plane": 21}, "electron_density_of_states_mass_mₑ": 5.8, "effective_density_of_conduction_states_at_300_K_per_cm3": 3.5e+20, "distance_to_the_next_conduction_band_of_its_spin_eV": 0.14, "hole_mass_mₑ": 20, "hole_masses_by_direction_mₑ": {"along a": 12, "along b": 20, "along c": "over 50"}, "hole_density_of_states_mass_mₑ": 18, "effective_density_of_valence_states_at_300_K_per_cm3": 1.9e+21, "distance_to_the_next_valence_band_of_its_spin_eV": 0.01}, "ground_state": {"method": "r²SCAN+U", "program": "dft", "energy_above_hull_meV_per_atom": 74, "magnetic_order": "antiferromagnetic"}, "notes_on_the_results": {"notes": ["Holes: 11.6 mₑ along a, 20.2 along b and 81 along c, with a harmonic mean of 20.3. Their density-of-states mass, with all bands and valleys, is 17.8 mₑ. At the edge's own wavevector, the next band of its spin lies 0.05 eV lower. Among the states within 0.1 eV of the edge, that vertical distance falls to about 0.01 eV.", "The magnetic cell is twice as large as the crystal's primitive cell. That folds the bands, so the next band can be the same one, brought from another wavevector."], "on_the_method": {"known_error": "We have no test on magnets or on bands as narrow as its electrons' and holes', whose masses depend strongly on the functional and the U, and whose real carriers often hop as small polarons."}}, "run_times": {"this_property": ["r²SCAN+U single point with band energies, 4 runs (22 atoms, 192 k-points, spin-polarised): from 41 s (bands at 122 k-points) to 75 s (bands at 320 k-points) on 16 vCPUs (AMD EPYC), summing to 3.8 min.", "BoltzTraP2, band interpolation and Boltzmann transport (22 atoms, 24 bands, 390 irreducible k-points): 13 s on 4 vCPUs (AMD EPYC).", "Together these used 62 vCPU-minutes."]}}